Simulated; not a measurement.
{"material": "TiN(001) on Ru-ended RuSi(111) (caesium chloride structure)", "family": "metal films on silicides and a germanide", "design": {"metal": "TiN(001)", "substrate": "RuSi(111):Ru"}, "interface": "TiN(001) on Ru-ended RuSi(111) (caesium chloride structure)", "metal_structure": "rock salt", "model": "A clean film on a clean face, at 0 K. It is strained to a common cell with at least six of its atoms to a layer, and never to a smaller one or a multiple of that, even where the two lattices match, so it usually meets the face at many different sites. The work of adhesion is the work to part them, or twice the metal's surface energy if that is less. The contact angle follows from it by the Young–Dupré equation.", "method": "r²SCAN+rVV10 with PAW at 450 eV, in the DFT code. The learned potential PET-MAD searched for the face's reconstruction and the film's placing, and DFT relaxed the lowest that it found, with the ceramic's lower half held and the film's outer layers rigid. There is no dipole correction. The metal's surface energy is for the film's own strain, by r²SCAN+rVV10, with its own PAW datasets and a smooth cutoff centred on 510 eV. The crystal was strained in the plane as the film is, and its planes' spacing was relaxed. A slab of eight such planes, with one cell in the plane and so no room to reconstruct, was relaxed, and counted from that crystal. With no strain that method gives 1.77 J/m², against 1.78 at 450 eV in the DFT code. Each material's crystal, the ceramic's surface energy and an insulator's band edges were calculated once beforehand, and aren't among this design's timed runs. The crystals and edges are from the DFT code, and a surface energy whose method isn't given above is from the DFT code.", "check_against_measurements": {"summary": "No measurement of wetting was found for these crystals, so the values are unchecked. On insulating oxides and halides, the same method's changes were 0.73 J/m² off, against 0.84 for predicting none.", "properties": {}}, "warnings": ["This face's ending names its highest atoms, or an ionic crystal's highest cation, which needn't make up its whole outer plane.", "The film is perfectly ordered, and none of its elements is let gather at a face. Its contact angle is only formal."], "caution": "Some of these results are doubtful; see the notes after them.", "work_of_adhesion_J_per_m2": 2.6, "work_to_part_J_per_m2": 2.6, "work_to_part_before_sides_relax_J_per_m2": 3.43, "work_to_part_by_PET_MAD_J_per_m2": 1.86, "given_back_as_sides_relax_J_per_m2": {"film": 0.5, "ceramic": 0.33}, "contact_angle_degrees": 73, "metal_surface_energy_J_per_m2": 2.0, "ceramic_surface_energy_mean_of_both_faces_J_per_m2": 2.55, "first_layer_above_highest_ceramic_atom_angstrom": 1.8, "first_layer_to_nearest_ceramic_atom": {"N–Ru": {"least_angstrom": 2.04, "mean_angstrom": 2.42, "film_atoms": 15, "film_atoms_near_the_least": 9, "near_means_within_angstrom": 0.35}, "N–Si": {"least_angstrom": 1.89, "mean_angstrom": 3.11, "film_atoms": 15, "film_atoms_near_the_least": 1, "near_means_within_angstrom": 0.35}, "Ti–Ru": {"least_angstrom": 2.34, "mean_angstrom": 2.6, "film_atoms": 15, "film_atoms_near_the_least": 12, "near_means_within_angstrom": 0.35}, "Ti–Si": {"least_angstrom": 2.72, "mean_angstrom": 2.97, "film_atoms": 15, "film_atoms_near_the_least": 11, "near_means_within_angstrom": 0.35}}, "in_the_top_angstrom_of_a_cell_of_the_bare_face": "1 Ru and 1 Si", "area_angstrom2": 146.5, "film_principal_strains": [0.0663, 0.026], "angle_as_laid_between_film_shortest_in_plane_bond_and_face_shortest_repeat_degrees": 12.2, "k_mesh": [4, 2, 1], "crystals": ["RuSi is indexed in Pm-3m, with a = 2.908 Å, as DFT relaxed it. It started from the Materials Project's entry mp-381, which PET-MAD relaxed first."], "structure_relaxed_by_PET_MAD": {"cell_angstrom": [[0.0, 7.123, 0.0], [-20.564, 0.0, 0.0], [0.0, 0.0, 26.624]], "elements": ["Ru", "Ru", "Ru", "Ru", "Ru", "Ru", "Ru", "Ru", "Ru", "Ru", "Si", "Si", "Si", "Si", "Si", "Si", "Si", "Si", "Si", "Si", "Ru", "Ru", "Ru", "Ru", "Ru", "Ru", "Ru", "Ru", "Ru", "Ru", "Si", "Si", "Si", "Si", "Si", "Si", "Si", "Si", "Si", "Si", "Ru", "Ru", "Ru", "Ru", "Ru", "Ru", "Ru", "Ru", "Ru", "Ru", "Si", "Si", "Si", "Si", "Si", "Si", "Si", "Si", "Si", "Si", "Ru", "Ru", "Ru", "Ru", "Ru", "Ru", "Ru", "Ru", "Ru", "Ru", "Si", "Si", "Si", "Si", "Si", "Si", "Si", "Si", "Si", "Si", "Ru", "Ru", "Ru", "Ru", "Ru", "Ru", "Ru", "Ru", "Ru", "Ru", "Si", "Si", "Si", "Si", "Si", "Si", "Si", "Si", "Si", "Si", "Ti", "Ti", "Ti", "Ti", "Ti", "Ti", "Ti", "Ti", "Ti", "Ti", "Ti", "Ti", "Ti", "Ti", "Ti", "N", "N", "N", "N", "N", "N", "N", "N", "N", "N", "N", "N", "N", "N", "N", "Ti", "Ti", "Ti", "Ti", "Ti", "Ti", "Ti", "Ti", "Ti", "Ti", "Ti", "Ti", "Ti", "Ti", "Ti", "N", "N", "N", "N", "N", "N", "N", "N", "N", "N", "N", "N", "N", "N", "N", "Ti", "Ti", "Ti", "Ti", "Ti", "Ti", "Ti", "Ti", "Ti", "Ti", "Ti", "Ti", "Ti", "Ti", "Ti", "N", "N", "N", "N", "N", "N", "N", "N", "N", "N", "N", "N", "N", "N", "N", "Ti", "Ti", "Ti", "Ti", "Ti", "Ti", "Ti", "Ti", "Ti", "Ti", "Ti", "Ti", "Ti", "Ti", "Ti", "N", "N", "N", "N", "N", "N", "N", "N", "N", "N", "N", "N", "N", "N", "N"], "positions_angstrom": [[-12.361, 4.595, 12.891], [-14.418, 1.141, 13.024], [-8.516, 4.849, 12.848], [-10.501, 1.175, 12.908], [-4.027, 4.852, 13.062], [-6.354, 0.907, 12.834], [0.253, 4.632, 12.826], [-1.897, 1.455, 12.823], [-16.425, 4.868, 12.904], [-18.38, 1.144, 12.936], [-16.419, 0.024, 12.069], [-18.32, 3.493, 12.174], [-12.407, -0.126, 12.214], [-14.446, 3.563, 12.242], [-8.48, 0.044, 12.112], [-10.35, 3.471, 12.095], [-4.002, 0.1, 12.224], [-6.285, 3.471, 12.158], [0.029, -0.079, 13.017], [-1.989, 3.754, 12.17], [-14.369, 5.955, 11.231], [-16.37, 2.398, 11.254], [-10.407, 5.948, 11.161], [-12.411, 2.339, 11.172], [-6.164, 5.783, 11.233], [-8.289, 2.382, 11.227], [-1.983, 6.002, 11.311], [-4.186, 2.413, 11.336], [-18.473, 5.969, 11.186], [0.117, 2.365, 11.187], [-12.386, 4.71, 10.434], [-14.382, 1.166, 10.506], [-8.216, 4.743, 10.447], [-10.35, 1.174, 10.442], [-4.07, 4.788, 10.59], [-6.158, 1.189, 10.462], [0.031, 4.763, 10.445], [-1.971, 1.191, 10.448], [-16.473, 4.775, 10.449], [-18.529, 1.157, 10.46], [-16.423, 0.03, 9.585], [-18.457, 3.561, 9.578], [-12.373, -0.001, 9.536], [-14.412, 3.584, 9.574], [-8.223, -0.007, 9.624], [-10.295, 3.557, 9.583], [-4.099, 0.009, 9.66], [-6.181, 3.515, 9.565], [-0.004, -0.013, 9.516], [-2.078, 3.578, 9.66], [-14.394, 5.936, 8.771], [-16.451, 2.374, 8.771], [-10.282, 5.936, 8.771], [-12.338, 2.374, 8.771], [-6.169, 5.936, 8.771], [-8.225, 2.374, 8.771], [-2.056, 5.936, 8.771], [-4.113, 2.374, 8.771], [-18.507, 5.936, 8.771], [0.0, 2.374, 8.771], [-12.338, 4.749, 7.965], [-14.394, 1.187, 7.965], [-8.225, 4.749, 7.965], [-10.282, 1.187, 7.965], [-4.113, 4.749, 7.965], [-6.169, 1.187, 7.965], [0.0, 4.749, 7.965], [-2.056, 1.187, 7.965], [-16.451, 4.749, 7.965], [-18.507, 1.187, 7.965], [-16.45, 7.123, 7.002], [-18.507, 3.562, 7.002], [-12.338, 7.123, 7.002], [-14.394, 3.562, 7.002], [-8.225, 7.123, 7.002], [-10.282, 3.562, 7.002], [-4.112, 7.123, 7.002], [-6.169, 3.562, 7.002], [-20.563, 7.123, 7.002], [-2.056, 3.562, 7.002], [-14.394, 5.936, 6.351], [-16.45, 2.374, 6.351], [-10.281, 5.936, 6.351], [-12.338, 2.374, 6.351], [-6.169, 5.936, 6.351], [-8.225, 2.374, 6.351], [-2.056, 5.936, 6.351], [-4.112, 2.374, 6.351], [-18.507, 5.936, 6.351], [-20.563, 2.374, 6.351], [-12.338, 4.749, 5.5], [-14.394, 1.187, 5.5], [-8.225, 4.749, 5.5], [-10.282, 1.187, 5.5], [-4.112, 4.749, 5.5], [-6.169, 1.187, 5.5], [-20.563, 4.749, 5.5], [-2.056, 1.187, 5.5], [-16.45, 4.749, 5.5], [-18.507, 1.187, 5.5], [-8.698, 7.725, 14.826], [-7.383, 4.675, 14.918], [-6.139, 9.179, 14.961], [-11.417, 6.215, 14.79], [-10.146, 10.516, 14.808], [-15.96, 7.473, 14.87], [-14.331, 5.01, 14.775], [-12.862, 9.182, 14.816], [-18.603, 6.005, 14.758], [-17.018, 10.25, 14.78], [-22.712, 7.465, 14.944], [-21.493, 4.795, 14.924], [-20.042, 9.254, 14.773], [-25.41, 6.426, 14.917], [-23.992, 10.226, 14.881], [-6.77, 7.017, 14.84], [-5.419, 4.056, 14.826], [-24.692, 8.332, 14.988], [-9.488, 5.468, 14.815], [-8.142, 9.788, 14.985], [-13.818, 6.961, 14.827], [-12.275, 4.11, 14.879], [-10.883, 8.377, 14.898], [-16.478, 5.396, 14.885], [-15.107, 9.517, 14.825], [-20.685, 6.836, 14.947], [-19.366, 4.057, 14.812], [-17.893, 8.301, 14.914], [-23.418, 5.483, 14.843], [-22.023, 9.686, 14.851], [-8.23, 9.778, 16.988], [-6.858, 6.917, 16.97], [-5.43, 4.104, 16.971], [-10.939, 8.322, 16.911], [-9.548, 5.498, 16.928], [-15.061, 9.694, 16.883], [-13.702, 6.942, 16.899], [-12.323, 4.106, 16.905], [-17.878, 8.324, 16.907], [-16.477, 5.403, 16.911], [-21.952, 9.729, 16.971], [-20.565, 6.875, 16.942], [-19.225, 4.035, 16.927], [-24.683, 8.328, 17.012], [-23.385, 5.429, 16.976], [-8.873, 7.633, 16.909], [-7.51, 4.791, 16.946], [-6.16, 9.06, 16.983], [-11.614, 6.218, 16.872], [-10.253, 10.499, 16.906], [-15.807, 7.57, 16.918], [-14.38, 4.778, 16.863], [-12.989, 9.064, 16.868], [-18.543, 6.135, 16.877], [-17.14, 10.418, 16.866], [-22.63, 7.595, 16.965], [-21.292, 4.746, 16.945], [-19.92, 9.043, 16.877], [-25.381, 6.215, 16.948], [-23.993, 10.438, 16.929], [-8.911, 7.613, 19.012], [-7.54, 4.764, 19.012], [-6.169, 9.038, 19.012], [-11.653, 6.188, 19.012], [-10.282, 10.462, 19.012], [-15.766, 7.613, 19.012], [-14.395, 4.764, 19.012], [-13.024, 9.038, 19.012], [-18.508, 6.188, 19.012], [-17.137, 10.462, 19.012], [-22.62, 7.613, 19.012], [-21.249, 4.764, 19.012], [-19.878, 9.038, 19.012], [-25.362, 6.188, 19.012], [-23.991, 10.462, 19.012], [-6.855, 6.901, 19.012], [-5.484, 4.051, 19.012], [-24.676, 8.325, 19.012], [-9.597, 5.476, 19.012], [-8.226, 9.75, 19.012], [-13.709, 6.901, 19.012], [-12.338, 4.051, 19.012], [-10.968, 8.325, 19.012], [-16.451, 5.476, 19.012], [-15.08, 9.75, 19.012], [-20.564, 6.901, 19.012], [-19.193, 4.051, 19.012], [-17.822, 8.325, 19.012], [-23.306, 5.476, 19.012], [-21.935, 9.75, 19.012], [-8.226, 9.75, 21.124], [-6.855, 6.901, 21.124], [-5.484, 4.051, 21.124], [-10.968, 8.325, 21.124], [-9.597, 5.476, 21.124], [-15.08, 9.75, 21.124], [-13.709, 6.901, 21.124], [-12.338, 4.051, 21.124], [-17.822, 8.325, 21.124], [-16.451, 5.476, 21.124], [-21.935, 9.75, 21.124], [-20.564, 6.901, 21.124], [-19.193, 4.051, 21.124], [-24.676, 8.325, 21.124], [-23.306, 5.476, 21.124], [-8.911, 7.613, 21.124], [-7.54, 4.764, 21.124], [-6.169, 9.038, 21.124], [-11.653, 6.188, 21.124], [-10.282, 10.462, 21.124], [-15.766, 7.613, 21.124], [-14.395, 4.764, 21.124], [-13.024, 9.038, 21.124], [-18.508, 6.188, 21.124], [-17.137, 10.462, 21.124], [-22.62, 7.613, 21.124], [-21.249, 4.764, 21.124], [-19.878, 9.038, 21.124], [-25.362, 6.188, 21.124], [-23.991, 10.462, 21.124]]}, "structure_relaxed_by_DFT": {"cell_angstrom": [[0.0, 7.123, 0.0], [-20.564, 0.0, 0.0], [0.0, 0.0, 26.624]], "elements": ["Ru", "Ru", "Ru", "Ru", "Ru", "Ru", "Ru", "Ru", "Ru", "Ru", "Si", "Si", "Si", "Si", "Si", "Si", "Si", "Si", "Si", "Si", "Ru", "Ru", "Ru", "Ru", "Ru", "Ru", "Ru", "Ru", "Ru", "Ru", "Si", "Si", "Si", "Si", "Si", "Si", "Si", "Si", "Si", "Si", "Ru", "Ru", "Ru", "Ru", "Ru", "Ru", "Ru", "Ru", "Ru", "Ru", "Si", "Si", "Si", "Si", "Si", "Si", "Si", "Si", "Si", "Si", "Ru", "Ru", "Ru", "Ru", "Ru", "Ru", "Ru", "Ru", "Ru", "Ru", "Si", "Si", "Si", "Si", "Si", "Si", "Si", "Si", "Si", "Si", "Ru", "Ru", "Ru", "Ru", "Ru", "Ru", "Ru", "Ru", "Ru", "Ru", "Si", "Si", "Si", "Si", "Si", "Si", "Si", "Si", "Si", "Si", "Ti", "Ti", "Ti", "Ti", "Ti", "Ti", "Ti", "Ti", "Ti", "Ti", "Ti", "Ti", "Ti", "Ti", "Ti", "N", "N", "N", "N", "N", "N", "N", "N", "N", "N", "N", "N", "N", "N", "N", "Ti", "Ti", "Ti", "Ti", "Ti", "Ti", "Ti", "Ti", "Ti", "Ti", "Ti", "Ti", "Ti", "Ti", "Ti", "N", "N", "N", "N", "N", "N", "N", "N", "N", "N", "N", "N", "N", "N", "N", "Ti", "Ti", "Ti", "Ti", "Ti", "Ti", "Ti", "Ti", "Ti", "Ti", "Ti", "Ti", "Ti", "Ti", "Ti", "N", "N", "N", "N", "N", "N", "N", "N", "N", "N", "N", "N", "N", "N", "N", "Ti", "Ti", "Ti", "Ti", "Ti", "Ti", "Ti", "Ti", "Ti", "Ti", "Ti", "Ti", "Ti", "Ti", "Ti", "N", "N", "N", "N", "N", "N", "N", "N", "N", "N", "N", "N", "N", "N", "N"], "positions_angstrom": [[-12.359, 4.624, 12.887], [-14.415, 1.147, 12.988], [-8.456, 4.833, 12.797], [-10.478, 1.16, 12.907], [-4.034, 4.85, 13.036], [-6.321, 0.958, 12.834], [0.258, 4.621, 12.83], [-1.907, 1.441, 12.815], [-16.45, 4.839, 12.89], [-18.42, 1.116, 12.935], [-16.418, 0.022, 12.071], [-18.336, 3.456, 12.142], [-12.404, -0.111, 12.193], [-14.445, 3.561, 12.203], [-8.442, 0.045, 12.111], [-10.338, 3.481, 12.087], [-4.012, 0.103, 12.202], [-6.273, 3.505, 12.189], [0.019, -0.089, 13.072], [-1.976, 3.743, 12.153], [-14.378, 5.944, 11.221], [-16.389, 2.376, 11.225], [-10.387, 5.955, 11.149], [-12.379, 2.356, 11.166], [-6.145, 5.815, 11.212], [-8.282, 2.368, 11.216], [-2.01, 5.984, 11.272], [-4.186, 2.414, 11.309], [-18.468, 5.978, 11.17], [0.101, 2.369, 11.166], [-12.376, 4.718, 10.42], [-14.376, 1.167, 10.475], [-8.207, 4.74, 10.41], [-10.33, 1.177, 10.425], [-4.073, 4.778, 10.548], [-6.158, 1.185, 10.445], [0.026, 4.765, 10.44], [-1.995, 1.189, 10.436], [-16.472, 4.776, 10.435], [-18.52, 1.165, 10.446], [-16.419, 0.023, 9.579], [-18.462, 3.563, 9.584], [-12.376, 0.0, 9.55], [-14.415, 3.583, 9.594], [-8.215, -0.008, 9.626], [-10.289, 3.557, 9.588], [-4.093, 0.021, 9.651], [-6.184, 3.516, 9.567], [-0.008, -0.016, 9.493], [-2.077, 3.569, 9.655], [-14.394, 5.936, 8.771], [-16.451, 2.374, 8.771], [-10.282, 5.936, 8.771], [-12.338, 2.374, 8.771], [-6.169, 5.936, 8.771], [-8.225, 2.374, 8.771], [-2.056, 5.936, 8.771], [-4.113, 2.374, 8.771], [-18.507, 5.936, 8.771], [0.0, 2.374, 8.771], [-12.338, 4.749, 7.965], [-14.394, 1.187, 7.965], [-8.225, 4.749, 7.965], [-10.282, 1.187, 7.965], [-4.113, 4.749, 7.965], [-6.169, 1.187, 7.965], [0.0, 4.749, 7.965], [-2.056, 1.187, 7.965], [-16.451, 4.749, 7.965], [-18.507, 1.187, 7.965], [-16.45, 7.123, 7.002], [-18.507, 3.562, 7.002], [-12.338, 7.123, 7.002], [-14.394, 3.562, 7.002], [-8.225, 7.123, 7.002], [-10.282, 3.562, 7.002], [-4.112, 7.123, 7.002], [-6.169, 3.562, 7.002], [-20.563, 7.123, 7.002], [-2.056, 3.562, 7.002], [-14.394, 5.936, 6.351], [-16.45, 2.374, 6.351], [-10.281, 5.936, 6.351], [-12.338, 2.374, 6.351], [-6.169, 5.936, 6.351], [-8.225, 2.374, 6.351], [-2.056, 5.936, 6.351], [-4.112, 2.374, 6.351], [-18.507, 5.936, 6.351], [-20.563, 2.374, 6.351], [-12.338, 4.749, 5.5], [-14.394, 1.187, 5.5], [-8.225, 4.749, 5.5], [-10.282, 1.187, 5.5], [-4.112, 4.749, 5.5], [-6.169, 1.187, 5.5], [-20.563, 4.749, 5.5], [-2.056, 1.187, 5.5], [-16.45, 4.749, 5.5], [-18.507, 1.187, 5.5], [-8.693, 7.762, 14.84], [-7.425, 4.667, 14.887], [-6.125, 9.195, 14.922], [-11.402, 6.218, 14.8], [-10.172, 10.513, 14.796], [-15.967, 7.488, 14.867], [-14.323, 4.99, 14.786], [-12.875, 9.177, 14.839], [-18.576, 6.035, 14.797], [-17.031, 10.311, 14.822], [-22.726, 7.49, 14.915], [-21.486, 4.786, 14.903], [-20.007, 9.279, 14.806], [-25.434, 6.415, 14.908], [-23.974, 10.254, 14.884], [-6.769, 7.036, 14.856], [-5.432, 4.082, 14.84], [-24.687, 8.35, 15.005], [-9.507, 5.48, 14.856], [-8.147, 9.777, 15.006], [-13.813, 6.96, 14.834], [-12.276, 4.096, 14.879], [-10.901, 8.382, 14.897], [-16.479, 5.429, 14.878], [-15.116, 9.555, 14.829], [-20.68, 6.846, 14.949], [-19.347, 4.072, 14.838], [-17.873, 8.331, 14.903], [-23.398, 5.487, 14.85], [-22.013, 9.69, 14.878], [-8.219, 9.802, 16.984], [-6.848, 6.935, 16.959], [-5.434, 4.118, 16.976], [-10.93, 8.335, 16.898], [-9.538, 5.49, 16.934], [-15.061, 9.683, 16.888], [-13.7, 6.974, 16.894], [-12.321, 4.118, 16.894], [-17.894, 8.329, 16.901], [-16.466, 5.426, 16.909], [-21.952, 9.731, 16.967], [-20.575, 6.896, 16.924], [-19.23, 4.069, 16.93], [-24.688, 8.333, 17.005], [-23.376, 5.46, 16.975], [-8.875, 7.65, 16.902], [-7.508, 4.802, 16.93], [-6.157, 9.072, 16.964], [-11.607, 6.223, 16.86], [-10.249, 10.507, 16.894], [-15.789, 7.599, 16.906], [-14.375, 4.791, 16.849], [-13.001, 9.072, 16.866], [-18.534, 6.157, 16.872], [-17.142, 10.451, 16.871], [-22.639, 7.612, 16.954], [-21.288, 4.754, 16.937], [-19.915, 9.056, 16.88], [-25.378, 6.227, 16.927], [-23.995, 10.452, 16.915], [-8.91, 7.628, 19.003], [-7.539, 4.778, 19.003], [-6.168, 9.052, 19.003], [-11.652, 6.203, 19.003], [-10.281, 10.477, 19.003], [-15.764, 7.628, 19.003], [-14.394, 4.778, 19.003], [-13.023, 9.052, 19.003], [-18.506, 6.203, 19.003], [-17.135, 10.477, 19.003], [-22.619, 7.628, 19.003], [-21.248, 4.778, 19.003], [-19.877, 9.052, 19.003], [-25.361, 6.203, 19.003], [-23.99, 10.477, 19.003], [-6.854, 6.915, 19.003], [-5.483, 4.066, 19.003], [-24.675, 8.34, 19.003], [-9.595, 5.49, 19.003], [-8.224, 9.765, 19.003], [-13.708, 6.915, 19.003], [-12.337, 4.066, 19.003], [-10.966, 8.34, 19.003], [-16.45, 5.49, 19.003], [-15.079, 9.765, 19.003], [-20.562, 6.915, 19.003], [-19.192, 4.066, 19.003], [-17.821, 8.34, 19.003], [-23.304, 5.49, 19.003], [-21.933, 9.765, 19.003], [-8.224, 9.764, 21.115], [-6.854, 6.915, 21.115], [-5.483, 4.066, 21.115], [-10.966, 8.34, 21.115], [-9.595, 5.49, 21.115], [-15.079, 9.764, 21.115], [-13.708, 6.915, 21.115], [-12.337, 4.066, 21.115], [-17.821, 8.34, 21.115], [-16.45, 5.49, 21.115], [-21.933, 9.764, 21.115], [-20.562, 6.915, 21.115], [-19.192, 4.066, 21.115], [-24.675, 8.34, 21.115], [-23.304, 5.49, 21.115], [-8.91, 7.628, 21.115], [-7.539, 4.778, 21.115], [-6.168, 9.052, 21.115], [-11.652, 6.203, 21.115], [-10.281, 10.477, 21.115], [-15.764, 7.628, 21.115], [-14.394, 4.778, 21.115], [-13.023, 9.052, 21.115], [-18.506, 6.203, 21.115], [-17.135, 10.477, 21.115], [-22.619, 7.628, 21.115], [-21.248, 4.778, 21.115], [-19.877, 9.052, 21.115], [-25.361, 6.203, 21.115], [-23.99, 10.477, 21.115]]}, "notes_on_the_results": {"warnings": ["The ceramic's top, from which the height is taken, is at its highest Si, and 0.29 Å above the bare face's. Of the atoms in its outer 1 Å, 1 of 10 Si has risen by 0.92 Å and 6 of 10 Ru have risen by 0.11 to 0.26 Å. The rest have kept their heights within 0.1 Å.", "To fit the cell, the film's area is enlarged by over 5%. The metal's surface energy is that strained film's. The comparison with measurements used unstrained ones, so it doesn't test this one.", "The work to part, the contact angle and any cap on the work of adhesion are the strained film's too. A thick film or a drop would shed the strain, and its values would need a less strained cell."]}, "run_times": ["search of a film's placings with PET-MAD (220 atoms): 283 s on 16 vCPUs (AMD EPYC).", "r²SCAN+rVV10 relaxation of a slab, 5 runs (100 to 220 atoms): 139 to 1,095 s each on 16 vCPUs (AMD EPYC, Intel Xeon).", "r²SCAN+rVV10 relaxation of a metal's crystal and slab, 2 runs (16 atoms): 69 to 81 s each on 16 vCPUs (Intel Xeon)."]}